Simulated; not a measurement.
{"formula": "TlMo6S8", "space_group": "R-3", "property": "optical response and colour of a metal", "method": {"name": "r²SCAN", "program": "dft", "known_error": "In our tests on 21 metals, its reflectance near 633 nm missed the measured one by 4 percentage points in the median, but by 19 to 28 in copper, TiN and AuAl₂, and in an earlier test by 38 in VN."}, "notes": ["The spectrum is that of independent particles, without local fields or spin–orbit coupling. The free electrons' damping isn't calculated, but taken as 0.1 eV. The transitions between bands are smeared by 0.1 eV, and their lifetimes, which would smooth peaks and dips, are left out.", "A reflectance is a flat surface's at normal incidence, and the colour is that of its mirror reflection in daylight. They and ε are means over polarisations. The film is free-standing and has that mean ε, and the sunlight is AM1.5G. The sphere is far smaller than the wavelength, and a value for a range is a mean over photon energy.", "The lowest plasmon is taken as the first energy at which ε₁ rises through zero with an ε₂ under 2, or under 5 if that zero is sharp. The strongest peak of energy loss can lie far higher. Over 8 eV ε₁ often grazes zero, so the plasmon can be many eV wide, and another zero could have counted. Its energy hasn't been tested against measurement."], "structure": {"cell": {"a": 9.325, "c": 11.71}, "sites": [["Tl", "3a", 0, 0, 0], ["Mo", "18f", 0.0084, 0.1684, 0.4041], ["S", "6c", 0, 0, 0.2483], ["S", "18f", 0.018, 0.3719, 0.2494]], "relaxed_in": "r²SCAN", "starting_structure": "a calculated one from the Materials Project"}, "values": {"unscreened_plasma_energy_of_free_electrons_eV": 1.41, "polarisation_of_plasmon_and_onset": "none, as they are those of the mean ε", "lowest_plasmon_eV": 21.82, "interband_onset_eV": null, "reflectance_percent": {"450 nm": 39, "550 nm": 41, "633 nm": 41, "650 nm": 40}, "permittivity_at_633_nm": {"ε1": 17, "ε2": 8.5}, "interband_ε2": {"0.5 eV": 23, "0.75 eV": 10, "1 eV": 6.3, "1.25 eV": 3.0, "1.5 eV": 1.9, "2 eV": 9.3, "3 eV": 14, "5 eV": 11}, "colour_CIELAB": {"L*": 70, "a*": 1, "b*": 1, "C*": 2}, "sunlight_absorbed_by_an_opaque_piece_percent": 63, "daylight_through_a_10_nm_film_percent": 32, "width_of_hyperbolic_range_eV": 0.0, "absorption_of_a_small_sphere_in_water_um2_per_um3": {"400 to 700 nm": 7.5, "700 to 1350 nm": 3.7}, "mean_interband_ε2_from_800_to_2500_nm": 7.2}, "ground_state": {"method": "r²SCAN", "program": "dft", "energy_above_hull_meV_per_atom": 35, "magnetic_order": "none"}, "notes_on_the_results": {"notes": ["The mean ε₁ first rises through zero at 0.79 eV, but with an ε₂ of 10 that is too damped to count as a plasmon. The lowest zero that is sharp, or has little loss, is the plasmon at 21.82 eV.", "Up to 8 eV, the mean ε₂ of the transitions between bands has a local peak of 15 at 3.4 eV. It is already over 1 at 0.3 eV, the lowest energy that is looked at, so no onset is given. A clear window, in which it stays under 1 just above the plasmon, is looked for only where the plasmon lies under 5 eV.", "Between 0.5 and 5 eV, a small sphere of it in water absorbs with its most prominent peak at 0.92 eV, where its cross-section for each volume is 8.3 μm² per μm³ and ε is 1.9 + 8.2i for the polarisation that absorbs most. By 5 eV that cross-section has risen further, to 41. The sphere's plasmon needs ε₁ near −3.5 and a small ε₂.", "From 5.35 eV to 5.67 eV, ε₁ is negative for one polarisation and positive for another. But to count as hyperbolic it has to be larger in size than ε₂ in both, and no such range is 0.05 eV wide. Within that stretch it comes nearest at 5.52 eV, where ε is 0.66 + 10i across c and −0.76 + 11i along c."]}, "run_times": {"this_property": ["r²SCAN single point with independent-particle optics (15 atoms, 250 k-points, 115 empty bands): 32 min on 16 vCPUs (AMD EPYC)."]}}